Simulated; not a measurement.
{"material": "an amorphous solid of 10.0% As, 30.0% Cu, 6.0% Se, 54.0% Te by atoms", "nominal_atomic_percent": {"As": 10.0, "Cu": 30.0, "Se": 6.0, "Te": 54.0}, "how_its_cells_were_made": "The learned potential PET-MAD-S 1.6 cooled 6 melts of about 100 atoms (starting temperature 900 to 1000 K) at 6.7 to 7.8 K/ps, under 1 GPa and with its pressure corrected to DFT's, to 45% of their starting temperature, and then to 300 K in a few ps. VASP, in r²SCAN+rVV10 without spin, then relaxed each glass's atoms and volume at 0 K. The melts were cooled under a load, which was chosen to bring six trial glasses near their measured densities. So fast a quench leaves more disorder than a real glass has, and the composition may really crystallise or unmix.", "cell": "Number 2 of 5. One cell's values scatter about the glass's.", "atoms_in_the_cell": {"As": 10, "Cu": 30, "Se": 6, "Te": 54}, "structure": {"method": "A learned potential's quench, last relaxed in r²SCAN+rVV10 by our DFT code.", "cubic_cell_side_angstrom": 13.806, "positions_angstrom": {"As": [[9.52, 8.83, 5.3], [0.43, 9.93, 9.49], [8.6, 1.35, 5.43], [6.24, 3.4, 3.65], [9.14, 7.83, 0.43], [2.5, 1.24, 7.18], [10.07, 13.53, 12.65], [5.07, 1.17, 10.33], [6.68, 7.74, 0.04], [8.05, 12.76, 11.47]], "Cu": [[0.75, 5.98, 5.46], [0.88, 1.09, 11.26], [5.87, 10.11, 5.86], [10.91, 6.46, 13.34], [8.88, 6.87, 6.52], [12.37, 10.78, 10.85], [13.4, 6.16, 1.15], [4.59, 6.98, 7.2], [12.03, 11.14, 7.21], [13.23, 0.5, 13.19], [3.9, 9.73, 12.07], [5.78, 7.66, 4.98], [6.86, 8.14, 7.3], [11.32, 10.32, 4.83], [4.94, 13.39, 4.69], [9.55, 4.17, 13.58], [2.62, 1.53, 9.55], [10.69, 9.55, 8.85], [11.17, 11.42, 13.16], [9.43, 4.98, 9.13], [6.11, 7.42, 9.63], [12.01, 2.94, 13.05], [8.25, 4.31, 11.27], [2.57, 3.15, 3.81], [7.37, 0.2, 1.63], [13.16, 10.31, 0.88], [8.8, 2.4, 9.81], [13.09, 11.23, 3.36], [5.51, 12.46, 6.92], [12.38, 12.7, 1.34]], "Se": [[0.19, 4.14, 13.72], [6.93, 5.17, 9.38], [4.04, 12.05, 11.55], [13.49, 11.86, 12.94], [10.89, 0.61, 5.05], [13.07, 7.75, 6.03]], "Te": [[6.29, 0.88, 7.95], [10.62, 12.38, 3.41], [3.09, 12.61, 6.18], [8.84, 0.05, 8.78], [9.71, 10.49, 11.14], [2.48, 5.5, 7.28], [1.83, 1.56, 13.56], [12.13, 1.49, 1.48], [3.61, 0.94, 3.06], [6.64, 5.63, 6.3], [9.59, 10.39, 1.08], [8.82, 3.33, 3.67], [4.34, 3.68, 9.68], [4.05, 8.98, 8.7], [6.34, 9.0, 11.59], [12.53, 12.72, 9.13], [7.2, 1.9, 11.81], [3.59, 8.99, 5.5], [3.12, 4.99, 2.17], [10.92, 4.72, 11.44], [10.26, 2.85, 7.76], [0.44, 3.02, 9.61], [10.92, 5.47, 6.98], [7.17, 11.9, 0.19], [9.55, 10.85, 6.92], [0.91, 5.1, 11.43], [0.16, 3.61, 4.55], [3.76, 3.32, 6.08], [0.35, 8.17, 13.55], [12.68, 7.84, 8.78], [7.38, 9.47, 3.88], [0.54, 13.51, 3.47], [4.18, 10.21, 2.8], [13.78, 1.59, 6.42], [0.06, 10.28, 5.78], [11.96, 8.26, 11.75], [3.82, 4.86, 12.15], [1.22, 6.79, 3.08], [8.81, 7.53, 9.09], [11.14, 5.09, 1.73], [9.07, 6.69, 2.85], [3.47, 8.73, 0.58], [11.77, 1.18, 11.12], [11.98, 8.94, 2.65], [6.92, 5.09, 13.29], [2.14, 8.38, 10.86], [5.83, 5.98, 2.94], [1.95, 12.85, 10.12], [6.69, 10.63, 8.18], [7.34, 13.17, 4.09], [9.32, 1.64, 0.63], [3.79, 13.34, 0.0], [5.62, 2.08, 1.38], [1.56, 11.39, 1.96]]}}, "density": {"method": "The volume that VASP's r²SCAN+rVV10 gave after the learned potential's quench.", "known_error": "It was about 4% under the measured density in 32 chalcogenide glasses and films.", "g_per_cm3": 6.32}, "thermal_conductivity": {"method": "Calculated by the harmonic theory of Allen and Feldman, in r²SCAN+rVV10 without spin, by our plane-wave PAW DFT code. That relaxed the cell's atoms again at its volume, to 0.003 eV/Å, and found its force constants by perturbation theory, at 420 eV and Γ. They were interpolated to 4×4×4 wavevectors. The long-ranged forces of the Born charges are left out in this cell, where the filled and empty levels at that k-point, which may be a defect's, lie within 0.5 eV, and the levels there are smeared by 0.05 eV. A mode's diffusivity sums its couplings to the others by the heat flux, and we gave that sum's delta function a Gaussian's standard deviation of 0.34 meV, which is four spacings of the lower half of the modes. The modes have Bose–Einstein statistics, and the structure is frozen at every temperature. Anharmonicity, the long free paths of sound waves, any electrons' heat and a film's interfaces are left out.", "known_error": "It usually reads low, and it failed its check on changes. For about 35 chalcogenide glasses and films at room temperature, it gave a median of about 0.75 of the measured value, and 0.6 to 1.15 for eight in ten. Most bulk selenides read about 0.7, as did Ge₂Sb₂Te₅, the best-measured film, while one laboratory's films and two Te-rich glasses mostly read high. It followed the changes among bulk Ge–Ga–Se glasses, but among like tellurides it did worse than assuming none. Other temperatures are unchecked, and many such glasses soften or crystallise below 600 K.", "at_300_k_w_per_m_k": 0.188, "along_x_y_and_z_at_300_k_w_per_m_k": [0.184, 0.197, 0.182], "by_temperature_w_per_m_k": {"100 K": 0.173, "150 K": 0.182, "200 K": 0.185, "250 K": 0.187, "300 K": 0.188, "400 K": 0.189, "500 K": 0.189, "600 K": 0.189}}, "notes_on_the_results": {"remarks": ["One melt gave no relaxation. The run was lost."]}, "run_times": ["r²SCAN+rVV10 relaxation, perturbation theory and Allen–Feldman sums in our DFT code (100 atoms): 3,669 s on 16 vCPUs (AMD EPYC)."]}